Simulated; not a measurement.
{"formula": "Fe4Ni7Pd", "space_group": "P-1", "property": "Bader charges", "method": {"name": "r²SCAN, with Bader's analysis of the density", "program": "our DFT code", "known_error": "In our tests on over 100 crystals, our DFT code's and VASP's mean charges of an element differed by 0.01 e in the median, and by about 0.3 e at most, in perchlorates, where our DFT code's match a calculation with all the electrons."}, "notes": ["Sites are numbered by element in the order of the structure's list, and are given only where an element's atoms differ by 0.05 e or more.", "A Bader charge is not an oxidation state: in a salt it's usually smaller, and in an alloy it also counts how the atoms share the space.", "Our own script averages the atoms' charges, and gives any maximum of the density on a bond between two like atoms of a non-metal or metalloid to those atoms.", "Electrons between the atoms, as in an electride, count as an atom's unless the density has a maximum there.", "The remaining notes are on the crystal's structure and ground state.", "r²SCAN puts the magnetic metals Cr, Fe and Co too low in energy beside many of their compounds, so one that has been made can seem unstable, most of all where that element is among its competing phases.", "r²SCAN can give a metal moments that are too large, or that the real one lacks, and can choose the wrong order."], "structure": {"cell": {"a": 4.409, "b": 5.04, "c": 6.62, "alpha": 100.76, "beta": 108.06, "gamma": 90.27}, "sites": [["Fe", "2i", 0.1793, 0.9255, 0.6713], ["Fe", "2i", 0.3265, 0.3346, 0.3363], ["Ni", "1a", 0, 0, 0], ["Ni", "2i", 0.1711, 0.4155, 0.6582], ["Ni", "2i", 0.3299, 0.8386, 0.339], ["Ni", "2i", 0.4992, 0.7553, 0.9959], ["Pd", "1c", 0, 0.5, 0]], "relaxed_in": "r²SCAN", "starting_structure": "a calculated one from the Alexandria database"}, "values": {"mean_charges_e": {"Fe": 0.39, "Ni": -0.16, "Pd": -0.48}, "charges_of_unlike_sites_e": {"Ni1": -0.09, "Ni2": -0.21, "Ni3": -0.22, "Ni4": -0.07}, "mean_basin_volumes_Å3": {"Fe": 10.7, "Ni": 11.4, "Pd": 14.8}}, "ground_state": {"method": "r²SCAN", "program": "our DFT code", "energy_above_hull_meV_per_atom": 80, "magnetic_order": "ferromagnetic"}, "repeats": [{"of": "Bader's analysis", "report": ["The program critic2 divided VASP's r²SCAN density of our DFT code's structure among the atoms by Bader's method.", "Bader charges, in e, as each element's mean: Fe +0.39, Ni −0.15 and Pd −0.48.", "Where an element's atoms differ, their charges by site are: Ni1 −0.09, Ni2 −0.21, Ni3 −0.21 and Ni4 −0.07."]}], "run_times": {"this_property": ["Our DFT code, r²SCAN single point with Bader charges (12 atoms, 700 k-points, spin-polarised): 3.3 min on 16 vCPUs (Intel Xeon)."]}}